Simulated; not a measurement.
{"formula": "Mg2Ti2Pt3", "space_group": "R3m", "property": "optical response and colour of a metal", "method": {"name": "r²SCAN", "program": "dft", "known_error": "In our tests on 21 metals, its reflectance near 633 nm missed the measured one by 4 percentage points in the median, but by 19 to 28 in copper, TiN and AuAl₂, and in an earlier test by 38 in VN."}, "notes": ["The spectrum is that of independent particles, without local fields or spin–orbit coupling. The free electrons' damping isn't calculated, but taken as 0.1 eV. The transitions between bands are smeared by 0.1 eV, and their lifetimes, which would smooth peaks and dips, are left out.", "A reflectance is a flat surface's at normal incidence, and the colour is that of its mirror reflection in daylight. They and ε are means over polarisations. The film is free-standing and has that mean ε, and the sunlight is AM1.5G. The sphere is far smaller than the wavelength, and a value for a range is a mean over photon energy."], "caution": "Some of these results are doubtful; see the notes after them.", "structure": {"cell": {"a": 4.388, "c": 21.272}, "sites": [["Mg", "3a", 0, 0, 0], ["Mg", "3a", 0, 0, 0.4902], ["Ti", "3a", 0, 0, 0.2401], ["Ti", "3a", 0, 0, 0.747], ["Pt", "3a", 0, 0, 0.3671], ["Pt", "3a", 0, 0, 0.6191], ["Pt", "3a", 0, 0, 0.8701]], "relaxed_in": "r²SCAN", "starting_structure": "a calculated one from the Open Quantum Materials Database"}, "values": {"unscreened_plasma_energy_of_free_electrons_eV": null, "polarisation_of_plasmon_and_onset": "none, as they are those of the mean ε", "lowest_plasmon_eV": null, "interband_onset_eV": 0.34, "reflectance_percent": {"450 nm": 42, "550 nm": 52, "633 nm": 60, "650 nm": 61}, "permittivity_at_633_nm": {"ε1": -5.9, "ε2": 20}, "interband_ε2": {"0.5 eV": 15, "0.75 eV": 58, "1 eV": 75, "1.25 eV": 44, "1.5 eV": 34, "2 eV": 19, "3 eV": 12, "5 eV": 8.8}, "plasmonic_quality_−ε1/ε2_at_633_nm": 0.29, "colour_CIELAB": {"L*": 78, "a*": 2, "b*": 10, "C*": 11}, "sunlight_absorbed_by_an_opaque_piece_percent": 41, "daylight_through_a_10_nm_film_percent": 28, "width_of_hyperbolic_range_eV": 0.0, "absorption_of_a_small_sphere_in_water_um2_per_um3": {"400 to 700 nm": 18, "700 to 1350 nm": 3.7}, "mean_interband_ε2_from_800_to_2500_nm": 50}, "ground_state": {"method": "r²SCAN", "program": "dft", "energy_above_hull_meV_per_atom": 36, "magnetic_order": "none"}, "notes_on_the_results": {"notes": ["In this method it is a semimetal, whose few free carriers depend on how the Fermi level is smeared. Their plasma energy comes out about 0.3 eV (0.2 across c and 0.3 along c), which is too rough to count as a value, and the plasmon gets none either.", "Up to 8 eV, the mean ε₂ of the transitions between bands has local peaks of 80 at 0.9 eV and 13 at 4.1 eV. It first reaches 1 at 0.34 eV.", "The absorption of a small sphere of it in water has no strong, clear peak between 0.5 and 5 eV, but rises to 59 μm² per μm³ by 5 eV. The sphere's plasmon needs ε₁ near −3.5 and a small ε₂.", "From 1.11 eV to 1.37 eV, ε₁ is negative for one polarisation and positive for another, and that is the widest of several such stretches. But to count as hyperbolic it has to be larger in size than ε₂ in both, and no such range is 0.05 eV wide. Within that stretch it comes nearest at 1.27 eV, where ε is 1.9 + 44i across c and −1.7 + 41i along c.", "The remaining notes are on the crystal's structure and ground state.", "The ground state's bands, in r²SCAN, touch or overlap only slightly, and that functional can close a real gap.", "Spin–orbit coupling takes the ground state's density of states at the Fermi level from 0.03 to 0.12 per eV per atom."]}, "run_times": {"this_property": ["r²SCAN single point with independent-particle optics (7 atoms, 256 k-points, 110 bands, k·p interpolation between the k-points): 53 s on 4 vCPUs (AMD EPYC)."]}}